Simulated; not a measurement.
{"formula": "Ca8In2Si", "space_group": "Immm", "property": "relaxed structure and formation energy", "method": {"name": "r²SCAN", "program": "dft", "known_error": "On alloys and other crystals with few anions or none in our tests, it missed measured formation enthalpies by 0.05 eV per atom and volumes by 1.5% on average. Its competing phases and elements may have used any of our builds. Put on one zero, their energies agreed within 0.13 meV per atom in nine of ten, but about one magnetic run in fifty ended in another state."}, "notes": ["A learned potential took the relaxation's first steps, and DFT finished it. No distortion of lower symmetry was looked for, except any that an order of spins or orbitals brings, so the crystal may be unstable against one.", "The hull is built from a list of measured and predicted phases of these elements, in the same method. Most of those were relaxed by a learned potential and then loosely by DFT, which in a few left the potential's cell as it was.", "The states at the Fermi level are averaged over about 0.1 eV.", "A label such as Ca1 counts that element's sites, in the structure's order.", "The formation energy is relative to fcc Ca, tetragonal In and diamond Si.", "Our list of phases has no other structure of this formula, so none was compared."], "caution": "Some of these results are doubtful; see the notes after them.", "values": {"formation_energy_eV_per_atom": -0.352, "energy_above_hull_meV_per_atom": 78, "cohesive_energy_eV_per_atom": 2.73, "band_gap_eV": 0.0, "states_at_fermi_level_per_eV_per_atom": 0.31, "unenhanced_sommerfeld_coefficient_mJ_per_K2_per_mol_of_atoms": 0.74, "density_g_per_cm3": 2.77, "volume_Å3_per_atom": 31.54, "magnetic_order": "ferromagnetic", "kind_of_order_is_decided_in_this_method": false, "net_moment_μB_per_formula_unit": 1.52, "dimensions_of_bonding": 3, "is_polar": false, "nearest_neighbours_Å": {"Ca–Si": 2.98, "Ca–In": 3.36, "Ca–Ca": 3.39}, "neighbours": {"Ca1": "2 Si at 3.30 Å, 8 Ca at 3.56 to 3.85 Å and 2 In at 3.61 Å", "Ca2": "8 Ca (2 at 3.39, 4 at 3.54 and 2 at 3.85 Å) and 4 In (2 at 3.44 and 2 at 3.71 Å)", "Ca3": "1 Si at 2.98 Å, 3 In (2 at 3.36 and 1 at 3.73 Å) and 6 Ca at 3.39 to 3.56 Å", "In": "12 Ca at 3.36 to 3.73 Å [anticuboctahedron]", "Si": "8 Ca (4 at 2.98 and 4 at 3.30 Å) [cube]"}, "lowest_mixture_of_other_formulas": [{"formula": "Ca8In3", "space_group": "P-1", "share_of_atoms": 0.667, "formation_energy_eV_per_atom": -0.423, "structure_is_from": "the Materials Project"}, {"formula": "Ca2Si", "space_group": "Pnma", "share_of_atoms": 0.273, "formation_energy_eV_per_atom": -0.544, "structure_is_from": "the Materials Project"}, {"formula": "Ca", "share_of_atoms": 0.061}], "energy_above_that_mixture_meV_per_atom": 78}, "structure": {"cell": {"a": 5.491, "b": 7.391, "c": 17.096}, "sites": [["Ca", "4g", 0, 0.2481, 0], ["Ca", "4i", 0, 0, 0.1981], ["Ca", "8l", 0, 0.2383, 0.3675], ["In", "4j", 0.5, 0, 0.3193], ["Si", "2b", 0, 0.5, 0.5]], "relaxed_in": "r²SCAN", "before_relaxation": {"source": "a calculated one from the Alexandria database", "space_group": "Immm", "cell": {"a": 5.529, "b": 7.415, "c": 17.059}, "sites": [["Ca", "4g", 0, 0.2484, 0], ["Ca", "4i", 0, 0, 0.1959], ["Ca", "8l", 0, 0.2397, 0.3666], ["In", "4j", 0.5, 0, 0.3195], ["Si", "2b", 0, 0.5, 0.5]]}}, "notes_on_the_results": {"notes": ["The magnetic order is undecided, since a rougher run with opposed spins, which are slight within the atomic spheres, ended near or below parallel spins and wasn't followed up. DFT often gives a metal weak moments that the real one lacks, so this one's may not be real."]}, "run_times": {"relaxation_and_ground_state": ["The learned potential PET-MAD, first guess at the structure, which DFT may not use (11 atoms): 18 s on 4 vCPUs (AMD EPYC).", "r²SCAN single point, 8 runs (11 atoms): from 11 s (96 k-points, light settings) to 42 s (96 k-points, spin-polarised, light settings) on 4 vCPUs, summing to 3.2 min.", "r²SCAN single point, 5 runs (spin-polarised): from 9 s (11 atoms, 128 k-points, light settings) to 36 s (11 atoms, 96 k-points, light settings) on 16 vCPUs, summing to 93 s.", "r²SCAN relaxation, 3 runs (11 atoms, 5 steps): from 11 s (243 k-points) to 19 s (135 k-points, spin-polarised) on 16 vCPUs (AMD EPYC), summing to 44 s.", "r²SCAN single point with band energies (11 atoms, 243 k-points, bands at 110 k-points, spin-polarised): 21 s on 16 vCPUs (AMD EPYC).", "Together these used 56 vCPU-minutes."]}}